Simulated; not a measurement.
{"formula": "Pr3SbO7", "space_group": "Cmcm", "property": "Mössbauer parameters", "of": {"nucleus": "121Sb"}, "method": {"name": "r²SCAN", "program": "our DFT code", "known_error": "In our tests its isomer shifts missed 16 measured ones by 0.5 mm/s on average, and its quadrupole couplings missed 83 measured ones of various elements, three of them Sb's, by 10% in the median."}, "notes": ["The parameters are for atoms at rest. Velocities are for the γ ray of 37.13 keV. The coupling is eQVzz, for the ground level's tabulated quadrupole moment Q of −543 mb (Stone, IAEA, INDC(NDS)-0833, 2021).", "The isomer shift is against InSb, from the density at the nucleus by a straight line that is fitted to the measured shifts of 16 sites. In our tests that line put InSb itself at +0.47 mm/s, and not at zero. How well it ranks similar crystals hasn't been tested. Any hyperfine field from the 4f moments of Pr is left out.", "Spin–orbit coupling is left out, which can move the gradients at and beside Sb. In our tests it moved some heavy elements' by next to nothing, and Bi's in Bi₂Se₃ by over half.", "The remaining notes are on the crystal's structure and ground state.", "Pr is calculated as trivalent, with its 4f electrons held in the core, so their moment and levels are left out. Its PAW file is pslibrary's, regenerated with an added f projector that was set by agreement with VASP.", "Pr's filled 4f level can really lie above the anions' bands, and narrow the gap greatly.", "The gap in r²SCAN is usually too narrow, unless a real 4f level lies inside it.", "The ground state's values with spin–orbit coupling are our DFT code's without it, plus the changes that VASP finds in r²SCAN, since our DFT code can't add it with our PAW files that hold 4f electrons in the core."], "values": {"sites": {"Sb": {"isomer_shift_mm_per_s": 7.98, "quadrupole_coupling_mm_per_s": -5.24, "Vzz_1e21_V_per_m2": 11.9, "asymmetry": 0.09, "Vzz_axis": "towards a neighbouring O"}}}, "structure": {"cell": {"a": 11.05, "b": 7.595, "c": 7.716}, "sites": [["Pr", "4a", 0, 0, 0], ["Pr", "8g", 0.226, 0.2959, 0.25], ["Sb", "4b", 0, 0.5, 0], ["O", "4c", 0, 0.4221, 0.25], ["O", "8g", 0.1314, 0.0219, 0.25], ["O", "16h", 0.125, 0.3158, 0.5346]], "relaxed_in": "r²SCAN", "starting_structure": "a calculated one from the Materials Project"}, "ground_state": {"method": "r²SCAN", "program": "our DFT code", "energy_above_hull_meV_per_atom": 0, "magnetic_order_without_4f_moments": "none"}, "notes_on_the_results": {"notes": ["By Löwdin's projections, Sb's valence shell holds 0.99 s and 1.80 p electrons, of which the p orbital along the axis of Vzz holds 0.59 electrons, and the two across it 0.60 each on average. These counts move charge from anions to cations, so they compare only between sites with like neighbours, and to about 0.03 electron. In our tests an imbalance of under 0.2 electron followed the gradient poorly. In a few test crystals an s electron was worth about −19 mm/s of shift, and a p electron +1."]}, "run_times": {"this_property": ["Our DFT code, r²SCAN single point with electric field gradients (22 atoms, 128 k-points): 25 s on 4 vCPUs (AMD EPYC).", "Our DFT code, r²SCAN single point (22 atoms, 128 k-points): 42 s on 4 vCPUs (AMD EPYC).", "Together these used 4.5 vCPU-minutes."]}}